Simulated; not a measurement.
{"formula": "LaY2ScTe4", "space_group": "P2/m", "property": "relaxed structure and formation energy", "method": {"name": "r²SCAN+rVV10", "program": "dft", "known_error": "On compounds with a large volume per atom in our tests, it missed measured formation enthalpies by 0.06 eV per atom and volumes by 1.7% on average. Its competing phases and elements may have used any of our builds. Put on one zero, their energies agreed within 0.13 meV per atom in nine of ten, but about one magnetic run in fifty ended in another state."}, "notes": ["A learned potential took the relaxation's first steps, and DFT finished it. No distortion of lower symmetry was looked for, except any that an order of spins or orbitals brings, so the crystal may be unstable against one.", "The values with spin–orbit coupling rest on a further run, with no atom moved. All the others leave it out.", "The hull is built from a list of measured and predicted phases of these elements, in the same method. Most of those were relaxed by a learned potential and then loosely by DFT, which in a few left the potential's cell as it was.", "In our tests the cohesive energies of 22 transition metals missed by 0.4 eV per atom on average, and a compound carries its elements' errors in proportion.", "The states at the Fermi level are averaged over about 0.1 eV.", "A label such as Y1 counts that element's sites, in the structure's order.", "Our list of phases has no other structure of this formula, so none was compared."], "values": {"formation_energy_eV_per_atom": -1.523, "energy_above_hull_meV_per_atom": 68, "cohesive_energy_eV_per_atom": 4.92, "band_gap_eV": 0.0, "states_at_fermi_level_per_eV_per_atom": 0.66, "unenhanced_sommerfeld_coefficient_mJ_per_K2_per_mol_of_atoms": 1.55, "density_g_per_cm3": 6.18, "volume_Å3_per_atom": 29.31, "magnetic_order": "none", "list_of_orders": [{"order": "parallel spins (0.3 μB on Sc)", "energy_meV_per_magnetic_atom": -10.3}, {"order": "spins opposed in all of the Sc–Sc pairs at 4.34 Å and none at 7.55 Å (0.3 μB on Sc)", "energy_meV_per_magnetic_atom": -9.3}, {"order": "spins opposed in all of the Sc–Sc pairs at 4.34 Å and all at 7.55 Å (0.2 μB on Sc)", "energy_meV_per_magnetic_atom": -2.3}, {"order": "no moments", "energy_meV_per_magnetic_atom": 0}], "formation_energy_with_spin_orbit_eV_per_atom": -1.514, "band_gap_with_spin_orbit_eV": 0.0, "states_at_fermi_level_with_spin_orbit_per_eV_per_atom": 0.66, "dimensions_of_bonding": 3, "is_polar": false, "nearest_neighbours_Å": {"Y–Te": 3.02, "Sc–Te": 3.03, "La–Te": 3.15}, "neighbours": {"La": "6 Te at 3.15 Å [LaTe₆ octahedron]", "Y1": "6 Te at 3.14 Å [YTe₆ octahedron]", "Y2": "6 Te at 3.02 Å [YTe₆ octahedron]", "Sc": "6 Te at 3.03 Å [ScTe₆ octahedron]", "Te1": "3 Y (1 at 3.02 and 2 at 3.14 Å), 2 Sc at 3.03 Å and 1 La at 3.15 Å", "Te2": "3 Y (2 at 3.02 and 1 at 3.14 Å), 1 Sc at 3.03 Å and 2 La at 3.15 Å"}, "lowest_mixture_of_other_formulas": [{"formula": "YTe", "space_group": "P6_3/mmc", "share_of_atoms": 0.5, "formation_energy_eV_per_atom": -1.578, "structure_is_by_analogy": true}, {"formula": "LaTe", "space_group": "Fm-3m", "share_of_atoms": 0.25, "formation_energy_eV_per_atom": -1.842, "structure_is_from": "the Materials Project"}, {"formula": "ScTe", "space_group": "P6_3/mmc", "share_of_atoms": 0.25, "formation_energy_eV_per_atom": -1.363, "structure_is_from": "the Materials Project"}], "energy_above_that_mixture_meV_per_atom": 68}, "structure": {"cell": {"a": 7.537, "b": 4.347, "c": 7.584, "beta": 109.3}, "sites": [["La", "1a", 0, 0, 0], ["Y", "1e", 0.5, 0.5, 0], ["Y", "1g", 0.5, 0, 0.5], ["Sc", "1f", 0, 0.5, 0.5], ["Te", "2m", 0.2461, 0, 0.7353], ["Te", "2n", 0.2562, 0.5, 0.2658]], "relaxed_in": "r²SCAN+rVV10", "before_relaxation": {"source": "a calculated one from the Alexandria database", "space_group": "P2/m", "cell": {"a": 7.588, "b": 4.337, "c": 7.64, "beta": 108.94}, "sites": [["La", "1a", 0, 0, 0], ["Y", "1e", 0.5, 0.5, 0], ["Y", "1g", 0.5, 0, 0.5], ["Sc", "1f", 0, 0.5, 0.5], ["Te", "2m", 0.2452, 0, 0.7351], ["Te", "2n", 0.2555, 0.5, 0.2654]]}}, "notes_on_the_results": {"notes": ["Through its 6 Te, La shares edges with 2 La, 6 Y and 4 Sc, and corners with 6 Y. Through its 6 Te, Y1 shares edges with 4 La, 6 Y and 2 Sc, and corners with 6 Sc. Through its 6 Te, Y2 shares edges with 2 La, 6 Y and 4 Sc, and corners with 6 La. Through its 6 Te, Sc shares edges with 4 La, 6 Y and 2 Sc, and corners with 6 Y.", "The formation energy is relative to double hcp La, hcp Y (ferromagnetic in r²SCAN+rVV10, unlike the real metal; the moments lower that metal by about 40 meV per Y atom), hcp Sc (ferromagnetic in r²SCAN+rVV10, unlike the real metal; the moments lower that metal by about 40 meV per Sc atom) and trigonal Te.", "The YTe in the mixture lies 35 meV per atom below a measured form, which is in space group Fm-3m (COD 9008769).", "This is the lowest state found from ten collinear starts. The list's distances and energies, per Sc, are from rougher runs with fewer k-points, on the structure relaxed from parallel spins. With the two compared states relaxed and with the full k-points, the lowest of them loses its moments."]}, "run_times": {"relaxation_and_ground_state": ["The learned potential PET-MAD, first guess at the structure, which DFT may not use (8 atoms): 11 s on 4 vCPUs (AMD EPYC).", "r²SCAN+rVV10 single point, 2 runs (8 atoms): 12 s (128 k-points, light settings) and 16 s (48 k-points, spin-polarised) on 4 vCPUs (AMD EPYC).", "r²SCAN+rVV10 single point, 13 runs: from 7 s (8 atoms, 128 k-points, spin-polarised, light settings) to 71 s (16 atoms, 192 k-points, spin-polarised) on 16 vCPUs, summing to 6.2 min.", "r²SCAN+rVV10 relaxation, 4 runs: from 19 s (8 atoms, 384 k-points, 4 steps) to 36 s (16 atoms, 192 k-points, 4 steps) on 16 vCPUs (AMD EPYC), summing to 1.9 min.", "r²SCAN+rVV10 single point, 6 runs (spin-polarised): from 82 s (16 atoms, 64 k-points, light settings) to 8.5 min (16 atoms, 192 k-points) on 16 vCPUs (AMD EPYC), summing to 27 min.", "r²SCAN+rVV10 relaxation (8 atoms, 384 k-points, 4 steps): 3.5 min on 16 vCPUs (AMD EPYC).", "r²SCAN+rVV10 relaxation (16 atoms, 192 k-points, 4 steps): 5.6 min on 32 vCPUs (AMD EPYC).", "r²SCAN+rVV10 single point with band energies (8 atoms, 210 k-points, bands at 274 k-points): 14 s on 16 vCPUs (AMD EPYC).", "r²SCAN+rVV10 single point with density of states (8 atoms, 80 k-points, 640-point k-mesh for the density of states): 9 s on 16 vCPUs (AMD EPYC).", "r²SCAN+rVV10+SOC single point with density of states (8 atoms, 80 k-points, 640-point k-mesh for the density of states): 36 s on 16 vCPUs (AMD EPYC).", "Together these used 14 vCPU-hours."]}}